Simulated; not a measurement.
{"formula": "TiFeIrAl", "space_group": "F-43m", "property": "point defect", "of": {"defect": "Ti vacancy"}, "method": {"name": "r²SCAN supercell at one k-point, searched from several starting structures in PBEsol, corrected for its size, and set against HSE06's band edges", "program": "VASP 6.6.1, with our DFT code for the band edges and the permittivity, and pydefect 0.10.1 for the correction"}, "notes": ["This method has missed carriers that trap themselves on low-spin Co in its oxides, so it may miss one on Fe and Ir here, and a level near a band edge may in truth be deeper.", "The remaining notes are on the crystal's structure and ground state.", "In an intermetallic compound, boride, carbide or silicide of a transition metal, the gap in r²SCAN can be too wide as well as too narrow."], "caution": "Some of these results are doubtful; see the notes after them.", "structure": {"cell": {"a": 5.946}, "sites": [["Ti", "4a", 0, 0, 0], ["Fe", "4c", 0.25, 0.25, 0.25], ["Ir", "4d", 0.75, 0.75, 0.75], ["Al", "4b", 0.5, 0.5, 0.5]], "relaxed_in": "r²SCAN", "starting_structure": "a calculated one from the Open Quantum Materials Database"}, "values": {"host_band_gap_eV": 1.62, "stable_charges": null, "transition_levels": [{"charges": "-1/-2", "above_valence_band_eV": null, "below_conduction_band_eV": null}, {"charges": "-2/-4", "above_valence_band_eV": 1.1, "below_conduction_band_eV": 0.52}], "formation_energy_with_fermi_level_at_valence_band_top_eV": {"-1": null, "-2": 4.45, "-3": 5.63, "-4": 6.65}, "formation_energy_with_fermi_level_in_mid_gap_eV": 2.83, "growth_for_these_energies": {"favours_the_defect": "most", "chemical_potentials_from_elements_at_0_K_eV": {"Ti": -1.08}, "in_equilibrium_with": ["elemental Fe", "solid IrAl from the Materials Project"]}, "opposite_growth": {"chemical_potentials_from_elements_at_0_K_eV": {"Ti": -0.45}, "in_equilibrium_with": ["solid Ti₁₃Ir₈Al₉ (structure by analogy)", "solid TiFe₂ (structure by analogy)", "solid Ti₂FeIr from the Materials Project"], "adds_to_formation_energy_eV": 0.63}, "unpaired_electrons": {"-2": 2, "-4": 0}}, "ground_state": {"method": "r²SCAN", "program": "our DFT code", "energy_above_hull_meV_per_atom": 0, "magnetic_order": "none"}, "notes_on_the_results": {"notes": ["Charges from +2 to −4 were calculated, in a supercell of 64 atoms whose images lie 10.3 Å apart. There, at one mean-value k-point, away from Γ, VASP relaxed 20 defect structures with PBEsol, and then, with r²SCAN, the best at each charge that the defect held. A relaxation stops, often at its first step in the second functional, once it is predicted to gain under 4 meV more in the first or 8 meV in the second, and that gain is counted. One that runs out of steps may have up to 50 meV left. The size correction (after Kumagai and Oba) uses a static permittivity of 45.", "Aligned by the mean electrostatic potential, HSE06's valence-band top lies 0.45 eV below r²SCAN's, and its conduction-band bottom 0.57 eV above r²SCAN's, whose gap is 0.59 eV with the supercell's settings. These values leave out spin–orbit coupling, which narrows the ground state's gap by 0.02 eV. Unless it is said below, a deep level stays put while those edges move, so its depth changes by that edge's shift.", "The level (−2/−4) takes more than one electron at once, but there the charge −3 lies 0.08 eV higher, so near that a negative U isn't shown. At a charge of +1 the hole has a wide orbital made of the band's own states, so that hole's energy is counted from the valence-band top, and moves with it from r²SCAN to HSE06.", "At a charge of +1, with one unpaired electron and 44% of the atoms' spin on four Fe, its 4 nearest Fe (at first 2.57 Å away) move about 0.15 Å inwards, its 4 nearest Ir (at first 2.57 Å away) move by under 0.05 Å on average, and its 6 nearest Al (at first 2.97 Å away) move by under 0.05 Å on average. At a charge of −2, with two unpaired electrons, its 4 nearest Fe (at first 2.57 Å away) move about 0.05 Å inwards, its 4 nearest Ir (at first 2.57 Å away) move by under 0.05 Å on average, and its 6 nearest Al (at first 2.97 Å away) move about 0.05 Å inwards. At a charge of −4, its 4 nearest Fe (at first 2.57 Å away) move about 0.05 Å outwards, its 4 nearest Ir (at first 2.57 Å away) move about 0.05 Å outwards, and its 6 nearest Al (at first 2.97 Å away) move about 0.05 Å inwards.", "The following capture's numbers are only for information, and aren't settled, since its level may in truth be shallow. At a charge of −4 the defect can capture a hole from the valence-band top, which frees 1.02 eV. The atoms then move, by 1.2 amu^½ Å in mass-weighted distance, and give 0.26 eV to phonons, so the emission peaks at 0.75 eV. Of that relaxation, 0.06 eV is the correction for the cell's size, mostly for the ions' polarisation beyond it. The motion and its forces are only those within the cell. By the forces that set off that motion, the phonons' mean energy is 16 meV, and so the Huang–Rhys factor is 17. That makes the band 0.15 eV wide at half its height in the cold, and 0.28 eV at 300 K. The two states' parabolas cross 0.54 eV up, which is the classical barrier to capture without light. Any error in HSE06's gap passes into these energies. This capture is at the level (−3/−4), 1.02 eV above the valence-band top and 0.60 eV below the conduction-band bottom. That isn't among the levels above, since the state at a charge of −3 misses being stable by 0.08 eV where it comes nearest. In that state, with one unpaired electron, its 4 nearest Fe (at first 2.57 Å away) move by under 0.05 Å on average, its 4 nearest Ir (at first 2.57 Å away) move by under 0.05 Å on average, and its 6 nearest Al (at first 2.97 Å away) move about 0.05 Å inwards.", "These further numbers aren't settled. By r²SCAN's own states, at +2, +1, 0, −1, −2, −3 and −4, (−1/−2) lies 1.11 eV inside the valence band, (0/−1) lies 0.48 eV inside the valence band and (+1/−2) lies 0.52 eV above the valence-band top. A carrier in a wide orbital is counted from its band edge there, and moves with it from r²SCAN to HSE06. The energy of so spread a hole depends on the cell. At its one k-point, the perfect crystal's highest filled level lies 0.32 eV below the valence-band top.", "A separate search, for the crystal's doping limits, found this defect lower, with a formation energy at the valence-band top of 3.58 eV at a charge of −1. So which charges are stable isn't settled, nor is any level or energy that this undercuts. Whether a charge more positive than −1 is stable isn't known, since that turns on an energy that this method can't give.", "These numbers aren't settled, and are only for information. The charges that came out stable are +1, −2 and −4. With the Fermi level at the valence-band top, the formation energy came out at 6.95 eV at a charge of +2, 2.90 eV at +1 and 4.43 eV or less at −1. A bound isn't a run's energy, but that of the next charge with a weakly bound carrier added. Counted from the valence-band top, the runs put the level (+1/−2) at 0.52 eV.", "The size correction reaches 1.6 eV, so the energy at a charge of −4 is less sure. The level (−2/−4) lies inside r²SCAN's own conduction band, and would leave the gap if it moved with that edge to HSE06's. Each charge's spin was chosen at a k-point that splits degenerate levels, and in PBEsol unless another came close there, so a higher one may be the true one. HSE06 may make the gap of a non-magnetic compound of Fe far too wide, as it does pyrite's by over 1 eV, so levels may lie nearer one edge or both than is given. The edges' error also passes into the formation energies of charged states, and of those with a shallow or localised carrier."], "on_the_method": {"known_error": "This sort of defect wasn't checked systematically, but donors' levels deeper than 0.1 eV were 0.4 eV from measured ones on average, and anion vacancies' 0.6 eV; formation energies were 0.5 eV off for Schottky and Frenkel pairs, nearly all in halides, and a like calculation of neutral oxygen vacancies was 0.8 eV off."}}, "run_times": {"this_property": ["Our DFT code, r²SCAN single point (4 atoms, 6×6×6 k-mesh): 3 s on 4 vCPUs (AMD EPYC).", "Our DFT code, HSE06 single point with band energies (4 atoms, 7×7×7 k-mesh, bands at 1 k-point): 18 s on 16 vCPUs (Intel Xeon).", "Our DFT code, r²SCAN single point with band energies (4 atoms, 7×7×7 k-mesh, bands at 4 k-points): 3 s on 4 vCPUs (AMD EPYC).", "Our DFT code, r²SCAN DFPT Γ-point phonons, permittivity and Born charges with their ground state (4 atoms, 9×9×9 k-mesh, 14×14×14 k-mesh for the density and further k-points of its own for the field's response): 46 s on 4 vCPUs (AMD EPYC).", "pydefect, finite-size charge corrections, 25 runs: 1 to 3 s each on 4 vCPUs, summing to 52 s.", "Its runs, timed or not, include those on the perfect crystal, and any on an element, but not those behind its hull of competing phases."]}}